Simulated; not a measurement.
{"formula": "BaGa2As2", "space_group": "P2_1/c", "property": "dielectric response", "method": {"name": "r²SCAN perturbation theory for the field, and r²SCAN+rVV10 finite displacements for the vibrations, at 0 K", "program": "dft", "known_error": "In our tests against measurements, in r²SCAN, electronic permittivities of main-group and closed-shell compounds were typically 4% too high (65 crystals), and static ones under 20 were 4% off (85, mostly measured at room temperature)."}, "notes": ["In our tests on crystals that have gaps under 1.5 eV and no Pb or Bi, the electronic permittivity was up to 40% off.", "The indices and the reflectance, at normal incidence, hold well below the gap and above the vibrations, and the polarisability is by Clausius and Mossotti's relation. A single permittivity is a mean over directions, and the single index and the reflectance follow from the mean electronic permittivity. The principal indices are listed lowest first, and the birefringence is their spread.", "Tensors have x along a and y in the plane of a and b, and a Born tensor is that of the atom at its site's listed position, with a row for each direction of the field. An element's sites are numbered in the structure's order.", "The listed frequencies are harmonic, at Γ and transverse, with each degenerate set given once. Stability away from Γ wasn't calculated.", "The remaining notes are on the crystal's structure and ground state.", "The gap in r²SCAN+rVV10 is typically 20 to 30% too narrow, by our tests."], "caution": "The crystal's structure or ground state is in some doubt; see the notes after the results.", "structure": {"cell": {"a": 7.475, "b": 9.888, "c": 7.627, "beta": 115.39}, "sites": [["Ba", "4e", 0.0867, 0.1009, 0.2808], ["Ga", "4e", 0.4378, 0.0137, 0.7593], ["Ga", "4e", 0.4446, 0.7101, 0.8691], ["As", "4e", 0.2351, 0.6805, 0.0488], ["As", "4e", 0.2881, 0.1106, 0.9695]], "relaxed_in": "r²SCAN+rVV10", "starting_structure": "a measured one from the Crystallography Open Database"}, "values": {"static_permittivity": 19.4, "electronic_permittivity": 11.5, "ionic_permittivity": 7.89, "refractive_index": 3.39, "principal_refractive_indices": [3.109, 3.487, 3.564], "birefringence": 0.455, "reflectance_below_the_gap": 0.297, "electronic_polarisability_Å3_per_formula_unit": 23.6, "static_permittivity_tensor": [[18.1, 0, 0.7], [0, 20.6, 0], [0.7, 0, 19.5]], "electronic_permittivity_tensor": [[10.0, 0, -0.9], [0, 12.7, 0], [-0.9, 0, 11.8]], "born_charges_e": [{"site": "Ba", "mean": 3.11, "tensor": [[3.66, -0.13, 0.45], [-0.22, 2.81, -0.09], [0.47, -0.1, 2.86]]}, {"site": "Ga1", "mean": 1.58, "tensor": [[0.6, 0.09, -0.46], [0.29, 2.19, 0.28], [-0.22, 0.25, 1.96]]}, {"site": "Ga2", "mean": 1.49, "tensor": [[0.99, 0.19, -0.51], [0.49, 1.8, -0.23], [-0.77, 0.02, 1.68]]}, {"site": "As1", "mean": -3.14, "tensor": [[-2.62, 0.04, 0.22], [0.26, -3.41, 0.21], [0.52, 0.24, -3.41]]}, {"site": "As2", "mean": -3.04, "tensor": [[-2.64, 0.12, 0.3], [-0.2, -3.39, 0.03], [0, -0.18, -3.09]]}], "infrared_active_frequencies_cm-1": [57, 66, 72, 80, 85, 91, 92, 97, 110, 111, 113, 119, 124, 149, 158, 176, 176, 189, 189, 204, 208, 210, 217, 219, 222, 245, 255], "permittivity_that_each_adds": [0.04, 0.04, 0.31, 0.29, 0.83, 0.13, 2.15, 0.0, 0.0, 0.13, 0.16, 0.04, 0.05, 0.0, 1.5, 0.34, 0.05, 0.63, 0.03, 0.09, 0.1, 0.36, 0.27, 0.27, 0.03, 0.04, 0.01], "other_optical_frequencies_cm-1": [41, 46, 65, 70, 72, 79, 87, 91, 92, 99, 99, 107, 107, 116, 125, 130, 153, 163, 172, 175, 191, 199, 203, 205, 211, 214, 222, 224, 254, 257], "highest_polar_longitudinal_frequency_cm-1": 255}, "ground_state": {"method": "r²SCAN+rVV10", "program": "dft", "energy_above_hull_meV_per_atom": 0, "magnetic_order": "none"}, "notes_on_the_results": {"notes": ["Of the 7.89 that the ions add to the mean permittivity, 2.15 comes from the vibration at 92 cm⁻¹ (kinetic energy 59% Ba, 23% As and 18% Ga), 1.50 from that at 158 cm⁻¹ (66% As and 30% Ga) and 0.83 from that at 85 cm⁻¹ (65% Ba, 23% Ga and 11% As). The lowest vibration that adds 0.1 or more is at 72 cm⁻¹ (70% Ba, 17% As and 13% Ga), and adds 0.31. The polar vibrations' mean frequency, weighted by what each adds and taken over inverse squares, is 111 cm⁻¹.", "The lowest optical vibration's kinetic energy is 51% Ba, 33% As and 17% Ga, and the highest one's 82% Ga and 18% As.", "The structure's symmetry forbids piezoelectricity.", "The remaining notes are on the crystal's structure and ground state.", "Learned potentials relaxed some other structures of this formula and put them higher, and DFT didn't calculate them, so one may still be lower."]}, "run_times": {"this_property": ["r²SCAN+rVV10 finite-difference Γ-point phonons with their ground state (20 atoms, 45 k-points): 4.7 min on 16 vCPUs (AMD EPYC).", "r²SCAN DFPT permittivity and Born charges with their ground state (20 atoms, 45 k-points, 144-point k-mesh for the density and further k-points of its own for the field's response): 4.7 min on 16 vCPUs (AMD EPYC).", "Together these used 2.5 vCPU-hours."]}}